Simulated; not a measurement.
{"formula": "K2Ag2CaCl6", "space_group": "C2/m", "property": "spin–orbit splittings at the band edges", "method": {"name": "r²SCAN with spin–orbit coupling", "program": "dft", "known_error": "In our tests on 11 semiconductors with no atom heavier than tellurium, r²SCAN's split-off energies were typically 5% under the measured ones (in Carrier and Wei, arXiv:cond-mat/0403409), while its gaps are usually too narrow, and its spin splittings have had only one test against measurement (Sakano et al., arXiv:1205.3005)."}, "notes": ["The bands, and so the gap, were made self-consistent with spin–orbit coupling, with no atom moved.", "The crystal has an inversion, which with time reversal keeps every level twofold, so no band's spins are split.", "Coordinates of k are in the reciprocal axes of the conventional cell.", "The remaining notes are on the crystal's structure and ground state.", "r²SCAN+rVV10 puts Cu's and Ag's filled d levels too high, so such a compound's gap is typically 1 to 2 eV too narrow, and can close."], "values": {"r²SCAN_gap_without_the_coupling_eV": 3.51, "r²SCAN_gap_with_the_coupling_eV": 3.49, "valence_top_at": "zone-boundary point k = (0, 0, 0.5)", "conduction_bottom_at": "Γ", "valence_spin_splitting_meV": 0, "valence_spin_splitting_coefficient_α_eV_Å": 0, "conduction_spin_splitting_meV": 0, "conduction_spin_splitting_coefficient_α_eV_Å": 0}, "structure": {"cell": {"a": 13.6, "b": 7.286, "c": 7.022, "beta": 118.81}, "sites": [["K", "4i", 0.2426, 0, 0.6765], ["Ag", "4i", 0.423, 0, 0.2773], ["Ca", "2a", 0, 0, 0], ["Cl", "4i", 0.218, 0, 0.0887], ["Cl", "8j", 0.0671, 0.2542, 0.3214]], "relaxed_in": "r²SCAN+rVV10", "starting_structure": "a calculated one from the Alexandria database"}, "ground_state": {"method": "r²SCAN+rVV10", "program": "dft", "energy_above_hull_meV_per_atom": 69, "magnetic_order": "none"}, "notes_on_the_results": {"notes": ["Without the coupling, neither edge is a threefold level that lies clear of the other bands, so no split-off energy is given."]}, "run_times": {"this_property": ["r²SCAN single point, 2 runs (11 atoms): 13 s (32 k-points) and 31 s (128 k-points) on 4 vCPUs (Intel Xeon).", "r²SCAN single point with band energies (11 atoms, 32 k-points, bands at 84 k-points): 8 s on 16 vCPUs (Intel Xeon).", "r²SCAN single point with band energies (11 atoms, 32 k-points, bands at 21 k-points): 20 s on 4 vCPUs (Intel Xeon).", "r²SCAN+SOC single point with band energies (11 atoms, 32 k-points, with a search for the band edges over many further k-points): 16 s on 16 vCPUs (Intel Xeon).", "Together these used 11 vCPU-minutes."]}}